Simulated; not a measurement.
{"formula": "Na3TiF8", "space_group": "Cmcm", "property": "band gap", "method": {"name": "HSE06, without phonons or spin–orbit coupling", "program": "dft", "known_error": "We have no test on such magnets, and in our tests on 44 magnetic insulators of 3d metals HSE06 missed the measured gap by 0.7 eV on average."}, "notes": ["Coordinates of k are in the reciprocal axes of the conventional cell.", "The remaining notes are on the crystal's structure and ground state.", "r²SCAN can choose the wrong magnetic order, or give one to a crystal that really has none."], "caution": "The crystal's structure or ground state is in some doubt; see the notes after the results.", "values": {"band_gap_eV": 4.38, "gap_type": "direct", "valence_top_at": "zone-boundary point k = (0, 1, 0)", "conduction_bottom_at": "zone-boundary point k = (0, 1, 0)", "least_direct_gap_eV": 4.38, "sizes_of_the_largest_moments_within_atomic_spheres_μB": {"F": 0.48}}, "structure": {"cell": {"a": 7.155, "b": 13.709, "c": 6.513}, "sites": [["Na", "4c", 0, 0.1766, 0.25], ["Na", "8g", 0.2488, 0.906, 0.25], ["Ti", "4c", 0, 0.654, 0.25], ["F", "8f", 0, 0.0708, 0.528], ["F", "8f", 0, 0.3453, 0.0396], ["F", "8g", 0.1847, 0.5599, 0.25], ["F", "8g", 0.1904, 0.748, 0.25]], "relaxed_in": "r²SCAN", "starting_structure": "a calculated one from the Alexandria database"}, "ground_state": {"method": "r²SCAN", "program": "dft", "energy_above_hull_meV_per_atom": 26, "band_gap_eV": 2.43, "magnetic_order": "antiferromagnetic", "kind_of_order_is_decided_in_this_method": false}, "notes_on_the_results": {"notes": ["The valence bands are as high at the zone-boundary point k = (0.5, 0.5, 0), to within 0.01 eV.", "The remaining notes are on the crystal's structure and ground state.", "Learned potentials relaxed some other structures of this formula and put them higher, and DFT didn't calculate them, so one may still be lower.", "The magnetic order is undecided, since the lowest states are too close to rank with confidence.", "The gap depends on the order: in r²SCAN and on the same k-points, another state, with a net moment of 1.0 μB per formula unit, has a gap that is 0.28 eV narrower."]}, "run_times": {"this_property": ["HSE06 single point with band energies (24 atoms, 36 k-points, bands at 5 k-points, spin-polarised): 27 s on 16 vCPUs (AMD EPYC)."]}}